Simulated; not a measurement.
{"formula": "NaU(SO4)2·H2O", "space_group": "P3_221", "property": "Bader charges", "method": {"name": "r²SCAN+U (U = 1 eV on uranium), with Bader's analysis of the density", "program": "our DFT code", "known_error": "In our tests on over 100 crystals, our DFT code's and VASP's mean charges of an element differed by 0.01 e in the median, and by about 0.3 e at most, in perchlorates, where our DFT code's match a calculation with all the electrons."}, "notes": ["Sites are numbered by element in the order of the structure's list, and are given only where an element's atoms differ by 0.05 e or more.", "A Bader charge is not an oxidation state: in a salt it's usually smaller, and in an alloy it also counts how the atoms share the space.", "Our own script averages the atoms' charges, and gives any maximum of the density on a bond between two like atoms of a non-metal or metalloid to those atoms.", "The values leave out spin–orbit coupling.", "The remaining notes are on the crystal's structure and ground state.", "The ground state's moments on uranium are the spins alone, without the orbital moments that spin–orbit coupling brings. The real moments on uranium, and their order, may be quite different, or they may vanish.", "In our tests on UO₂, CeO₂ and CeF₃, the gap in r²SCAN+U was about 1 to 3 eV too narrow (against the measured gaps in Chen and Kaltsoyannis, J. Phys. Chem. C 126, 11426, 2022; Lukens et al., Chemical Science, 2023; and Itoh et al., Journal of Luminescence, 2009).", "With spin–orbit coupling a gap in r²SCAN+U is usually too narrow, so it needn't be nearer the real one than the gap without.", "r²SCAN+U can choose the wrong magnetic order, or give one to a crystal that really has none."], "caution": "The crystal's structure or ground state is in some doubt; see the notes after the results.", "structure": {"cell": {"a": 7.071, "c": 12.878}, "sites": [["Na", "3a", 0.4736, 0, "2/3"], ["U", "3b", 0.4342, 0, "1/6"], ["H", "6c", 0.0463, 0.1001, 0.1304], ["S", "6c", 0.0109, 0.4525, 0.5865], ["O", "3b", 0.0786, 0, "1/6"], ["O", "6c", 0.1204, 0.6166, 0.155], ["O", "6c", 0.1313, 0.3905, 0.0146], ["O", "6c", 0.1309, 0.6376, 0.6592], ["O", "6c", 0.1622, 0.4079, 0.5263]], "relaxed_in": "r²SCAN+U (U = 1 eV on uranium)", "starting_structure": "a measured one from the Crystallography Open Database"}, "values": {"mean_charges_e": {"Na": 0.92, "U": 2.38, "H": 0.63, "S": 4.08, "O": -1.41}, "charges_of_unlike_sites_e": {"O1": -1.23, "O2": -1.44, "O3": -1.43, "O4": -1.43, "O5": -1.44}, "mean_basin_volumes_Å3": {"Na": 8.9, "U": 18.4, "H": 2.2, "S": 3.5, "O": 15.9}}, "ground_state": {"method": "r²SCAN+U", "program": "our DFT code", "energy_above_hull_meV_per_atom": 14, "magnetic_order": "ferromagnetic", "kind_of_order_is_decided_in_this_method": false}, "notes_on_the_results": {"notes": ["The basins leave out 2% of the cell, where the density is under 0.001 electrons per bohr³.", "The remaining notes are on the crystal's structure and ground state.", "The magnetic order is undecided, since the lowest states are too close to rank with confidence.", "The ground state's band edges weren't searched for again with spin–orbit coupling, so its gap with that may be too wide."]}, "run_times": {"this_property": ["Our DFT code, r²SCAN+U single point with Bader charges (45 atoms, 108 k-points, spin-polarised): 2.1 min on 16 vCPUs (AMD EPYC)."]}}